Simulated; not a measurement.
{"formula": "Cs3NaTc2O8", "space_group": "C2/m", "property": "magnetic ordering temperature, exchange couplings and magnons", "method": {"name": "r²SCAN fit to collinear orders' energies, with a classical Monte Carlo", "program": "The DFT code and UppASD 6.0.2", "known_error": "On insulators in our tests, it came within a quarter of the measured ordering temperature for 8 of 17, and was mostly too high."}, "notes": ["These values belong to the calculated collinear order, which may well not be the real one, and another order would have others.", "The couplings are from the energies of collinear orders, with the relaxed crystal held. 19 runs were made, in cells of up to 28 atoms. The k-meshes have 36 to 72 points.", "The model leaves out anisotropy, which can hold a collinear order against a small gain.", "The Curie–Weiss temperature is much rougher than an ordering temperature, and can have the wrong sign where couplings compete.", "A coupling's neighbours are the number of such pairs that an atom of its first site has, on average.", "With the same couplings, quantum spins S would have mean-field and Curie–Weiss temperatures (S + 1)/S times as large as these classical ones.", "The remaining notes are on the crystal's structure and ground state.", "r²SCAN can choose the wrong magnetic order, or give one to a crystal that really has none."], "caution": "Some of these results are doubtful; see the notes after them.", "values": {"neel_temperature_K": null, "mean_field_temperature_K": null, "curie_weiss_temperature_K": -0.57, "model_keeps_the_order": false, "magnon_bandwidth_meV": null, "mean_spins_with_what_they_induce_μB": {"Tc": 1.0}, "chief_couplings": [{"pair": "Tc–Tc", "distance_Å": 5.25, "neighbours": 2, "spins": "opposed", "J_meV": 0.13}, {"pair": "Tc–Tc", "distance_Å": 5.38, "neighbours": 1, "spins": "opposed", "J_meV": -1.22}, {"pair": "Tc–Tc", "distance_Å": 5.66, "neighbours": 1, "spins": "opposed", "J_meV": -0.75}, {"pair": "Tc–Tc", "distance_Å": 5.73, "neighbours": 2, "spins": "opposed", "J_meV": 0.28}, {"pair": "Tc–Tc", "distance_Å": 6.29, "neighbours": 4, "spins": "parallel", "J_meV": 0.35}, {"pair": "Tc–Tc", "distance_Å": 6.29, "neighbours": 2, "spins": "parallel", "J_meV": -0.17}, {"pair": "Tc–Tc", "distance_Å": 8.25, "neighbours": 2, "spins": "parallel", "J_meV": -0.02}, {"pair": "Tc–Tc", "distance_Å": 8.46, "neighbours": 2, "spins": "opposed", "J_meV": -0.01}]}, "structure": {"cell": {"a": 10.917, "b": 6.284, "c": 8.249, "beta": 91.29}, "sites": [["Cs", "2a", 0, 0, 0], ["Cs", "4i", 0.3369, 0, 0.6675], ["Na", "2c", 0, 0, 0.5], ["Tc", "4i", 0.332, 0, 0.2334], ["O", "4i", 0.1833, 0, 0.3162], ["O", "4i", 0.3434, 0, 0.0227], ["O", "8j", 0.0961, 0.2646, 0.6912]], "relaxed_in": "r²SCAN", "starting_structure": "a calculated one from the Alexandria database"}, "ground_state": {"method": "r²SCAN", "program": "dft", "energy_above_hull_meV_per_atom": 14, "magnetic_order": "antiferromagnetic"}, "notes_on_the_results": {"notes": ["They are fitted to E = −Σ J e·e over pairs of unit vectors, so a positive J favours parallel spins. There are 9 couplings, out to 8.5 Å, which take in those of longer bonds. Of the couplings, 1 is too small to tell from none, and taken as none. The fit has no separate term for one bond within that reach, at 8.27 Å, so its coupling is either missing or taken in by others. The fit misses the energies by 0.01 meV per spin, where those energies span 3.4 meV per spin.", "All of one atom's couplings add up to: Tc +2.18 meV. In such a sum each counts as positive where it favours this order. In the model, parallel spins lie 1.2 meV per spin above this order, with the structure held.", "Cooled in UppASD, the model ends in a spiral or canted state, 0.10 meV per spin below this order. That gain is 8.3% of the cooled state's energy. In that state the Tc–Tc pairs at 5.73 Å that are opposed in this order have a mean cosine of −0.44, and the Tc–Tc pairs at 6.29 Å that are parallel in this order have a mean cosine of +0.10.", "In a classical Monte Carlo (UppASD) the cooled state orders at 3.2 K, against 9.2 K in mean field. Since that state isn't the collinear order that was calculated, neither of its temperatures is given as a value.", "The remaining notes are on the crystal's structure and ground state.", "The crystal's relaxation began in space group P-3m1 with 14 atoms in the primitive cell, and didn't keep that symmetry.", "Without a U, the gap in r²SCAN of a compound with moments on an open d shell can be several times too narrow."]}, "run_times": {"this_property": ["r²SCAN single point, 19 runs (spin-polarised): from 7 s to 46 s (both of those: 28 atoms, 36 k-points) on 16 vCPUs, summing to 6.9 min.", "UppASD, classical Heisenberg Monte Carlo temperature scan with the model's ground state (2 spins and 16 couplings per cell, supercells of some thousands of spins): 25 s on 16 vCPUs (Intel Xeon).", "Together these used 2.0 vCPU-hours."]}}